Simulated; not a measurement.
{"formula": "SrCaMgAsP", "space_group": "Cmc2_1", "property": "Seebeck coefficient against doping and temperature", "of": {"carriers": "holes"}, "method": {"name": "Boltzmann equation at a constant relaxation time, on HSE06's bands with spin–orbit coupling, as our own script fitted them to its levels and r²SCAN's", "program": "The DFT code and BoltzTraP2 26.3.1", "known_error": "In our only tests with gaps over 1 eV in r²SCAN, on three oxides and TiCoSb, whose gaps reach 2.2 eV, it fell short of all 14 measured coefficients, typically by a third. Our checks add no k-points between the lines that a note describes, so a value can occasionally be off by several times what they show, above all where many bands cross near an edge, as in a supercell."}, "notes": ["Each mass is that of one parabolic band with as many holes and the same conductivity or Seebeck coefficient.", "The values without an axis are for grains of all orientations side by side.", "While one sign of carrier conducts, the coefficient depends on how the relaxation time changes with energy, and not on its length. The second set of values has scattering in proportion to the density of states, which in doped crystals missed measurements by more, nearly always falling short, and sometimes had the wrong sign.", "Doping only moves the Fermi level in the static crystal's bands, which is crude at 10²¹ per cm³. Phonon drag and polarons are left out, and whether the crystal can be so doped or so heated isn't calculated.", "The remaining notes are on the crystal's structure and ground state.", "The gap in r²SCAN+rVV10 is typically 20 to 30% too narrow, by our tests."], "structure": {"cell": {"a": 4.305, "b": 16.632, "c": 7.163}, "sites": [["Sr", "4a", 0, 0.2038, 0], ["Ca", "4a", 0, 0.0328, 0.3295], ["Mg", "4a", 0, 0.4041, 0.1667], ["As", "4a", 0, 0.4405, 0.5368], ["P", "4a", 0, 0.168, 0.5753]], "relaxed_in": "r²SCAN+rVV10", "starting_structure": "a calculated one from the Open Quantum Materials Database"}, "values": {"net_doping_per_cm3": [1e+18, 1e+19, 1e+20, 1e+21], "seebeck_coefficient_microvolt_per_K": {"300 K": [439, 248, 104, 39], "600 K": [562, 366, 193, 79], "900 K": [640, 443, 257, 113]}, "seebeck_coefficient_with_scattering_by_density_of_states_microvolt_per_K": {"300 K": [376, 184, 35, 12], "600 K": [473, 277, 102, 25], "900 K": [541, 344, 159, 41]}, "seebeck_coefficient_by_axis_microvolt_per_K": {"a": {"300 K": [437, 248, 116, 48], "600 K": [581, 386, 216, 96], "900 K": [669, 472, 286, 137]}, "b": {"300 K": [441, 247, 89, 65], "600 K": [554, 359, 186, 124], "900 K": [655, 458, 278, 161]}, "c": {"300 K": [440, 248, 101, 30], "600 K": [556, 360, 184, 59], "900 K": [624, 427, 239, 83]}}, "conductivity_over_relaxation_time_1e18_per_ohm_m_s": {"300 K": [0.05, 0.49, 3.9, 25], "600 K": [0.038, 0.38, 3.4, 24], "900 K": [0.031, 0.31, 2.9, 22]}, "conductivity_over_relaxation_time_by_axis_1e18_per_ohm_m_s": {"a": {"300 K": [0.035, 0.34, 2.8, 25], "600 K": [0.029, 0.29, 2.7, 24], "900 K": [0.026, 0.26, 2.6, 24]}, "b": {"300 K": [0.017, 0.17, 1.3, 7.2], "600 K": [0.013, 0.13, 1.1, 8.3], "900 K": [0.011, 0.1, 0.98, 8.9]}, "c": {"300 K": [0.097, 0.95, 7.6, 42], "600 K": [0.073, 0.72, 6.4, 39], "900 K": [0.057, 0.56, 5.2, 34]}}, "undoped_seebeck_coefficient_microvolt_per_K": {"900 K": -400}, "undoped_seebeck_coefficient_with_scattering_by_density_of_states_microvolt_per_K": {"900 K": -740}, "undoped_seebeck_coefficient_by_axis_microvolt_per_K": {"a": {"900 K": -770}, "b": {"900 K": -459}, "c": {"900 K": 353}}, "undoped_conductivity_over_relaxation_time_1e18_per_ohm_m_s": {"900 K": 0.00011}, "undoped_conductivity_over_relaxation_time_by_axis_1e18_per_ohm_m_s": {"a": {"900 K": 0.0002}, "b": {"900 K": 4.3e-05}, "c": {"900 K": 0.0001}}, "undoped_carriers_of_each_sign_per_cm3": {"900 K": 1100000000000000.0}, "fermi_level_below_the_valence_band_top_eV": {"300 K": [-0.07, 0.0, 0.09, 0.3], "600 K": [-0.2, -0.08, 0.06, 0.29], "900 K": [-0.37, -0.19, 0.0, 0.26]}, "conductivity_mass_in_electron_masses": {"300 K": [0.56, 0.58, 0.72, 1.1], "600 K": [0.73, 0.74, 0.83, 1.2], "900 K": [0.9, 0.91, 0.96, 1.3]}, "seebeck_mass_in_electron_masses": {"300 K": [0.66, 0.67, 0.81, 1.3], "600 K": [0.85, 0.86, 0.97, 1.4], "900 K": [1.0, 1.0, 1.1, 1.4]}, "highest_power_factor_over_relaxation_time_1e10_W_per_m_K2_s": {"300 K": 4.9, "600 K": 16, "900 K": 29}, "doping_at_that_power_factor_per_cm3": {"300 K": 4e+20, "600 K": 5e+20, "900 K": 7e+20}, "seebeck_coefficient_at_that_power_factor_microvolt_per_K": {"300 K": 65, "600 K": 108, "900 K": 129}, "with_a_coefficient_of_at_least_100_microvolt_per_K": {"highest_power_factor_over_relaxation_time_1e10_W_per_m_K2_s": {"300 K": 4.2}, "doping_at_that_power_factor_per_cm3": {"300 K": 1e+20}, "seebeck_coefficient_at_that_power_factor_microvolt_per_K": {"300 K": 101}}, "gap_of_these_bands_eV": 1.72}, "ground_state": {"method": "r²SCAN+rVV10", "program": "dft", "energy_above_hull_meV_per_atom": 1, "magnetic_order": "none"}, "notes_on_the_results": {"notes": ["The bands are r²SCAN's, corrected by a fit to HSE06's own levels at 42 k-points. Near the edges the fit misses a point that is left out of it by about 2 meV, on average.", "The bands have a gap of 1.72 eV, against a gap of 1.45 eV in r²SCAN with spin–orbit coupling.", "Within 0.3 eV of their top, the valence bands have maxima at Γ (one valley) and at Γ (one valley, 0.17 eV lower).", "The sums count the calculated bands' states within 1.2 eV of the band edges, with BoltzTraP2's limit on the Fermi function's argument (fd._FD_XMAX) set to 60. For the second set, our script finds the mean squared velocity at each energy in bins of 0.005 meV, on up to eight randomly shifted k-meshes.", "BoltzTraP2 interpolated the bands from 351 k-points that symmetry leaves distinct, and misses further points near the edges by about 2 meV. The crystal's lattice planes lie up to 8.3 Å apart, so each k-point near a band edge was put on a line of 12 across the zone, at right angles to those planes. As a check, the sums were repeated with lines of half as many, and with a Fourier series that is smoother from one line to the next, each time with other random shifts. That changes the given tables of Seebeck coefficients and conductivities by 1% or less, with a coefficient's size taken as at least 86 μV/K and at most 500.", "The undoped values hang on the gap, and the coefficient above all on the assumption that electrons and holes have the same relaxation time. At 900 K they hold only for a perfect crystal, since a real one's defects can outnumber so few carriers. At 300 and 600 K so few carriers cross the gap that they aren't given.", "The highest power factor is sought among the dopings of 10¹⁷ to 10²¹ per cm³ that give the coefficient the carriers' own sign, and leave the Fermi level within 0.5 eV of the gap. At 300 K its coefficient is under 100 μV/K in size, so the carriers' own conduction of heat would leave a poor thermoelectric."]}, "run_times": {"this_property": ["r²SCAN single point, 2 runs (10 atoms): 16 s (48 k-points) and 21 s (162 k-points) on 4 vCPUs (AMD EPYC).", "r²SCAN single point with band energies, 2 runs (10 atoms, 48 k-points): 20 s (bands at 8 k-points) and 29 s (bands at 67 k-points) on 4 vCPUs (AMD EPYC).", "r²SCAN+SOC single point with band energies, 5 runs (10 atoms, 48 k-points): from 20 s (bands at 12 k-points) to 48 s (bands at 99 k-points) on 16 vCPUs (Intel Xeon), summing to 2.5 min.", "Gaussian-process model of a hybrid's correction to the bands, 3 runs: 1 to 2 s each on 4 vCPUs, summing to 4 s.", "HSE06+SOC single point with band energies, 3 runs (10 atoms, 36 k-points, light settings): from 2.8 min (bands at 9 k-points) to 4.3 min (bands at 12 k-points) on 16 vCPUs (Intel Xeon), summing to 10 min.", "r²SCAN+SOC single point with band energies, 2 runs (10 atoms, 48 k-points, bands at 87 k-points): 83 s each on 16 vCPUs (Intel Xeon).", "BoltzTraP2, band interpolation and Boltzmann transport, 3 runs (10 atoms, 16 bands): from 16 s to 18 s (both of those: 351 irreducible k-points) on 4 vCPUs (AMD EPYC), summing to 51 s.", "BoltzTraP2, band interpolation and search for valleys (10 atoms, 16 bands, 183 irreducible k-points): 4 s on 4 vCPUs (AMD EPYC).", "Together these used 4.3 vCPU-hours."]}}